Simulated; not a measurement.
{"formula": "Cs2TiTe2Se", "space_group": "P-1", "property": "refractive index and optical absorption", "method": {"name": "r²SCAN+rVV10 by independent particles, moved to HSE06's gap, without excitons, local fields, phonons or spin–orbit coupling", "program": "dft", "known_error": "In our tests on 54 crystals with direct gaps over 1.2 eV, it missed the refractive index measured below the gap by 3% on average, while Abbe numbers were about a quarter too high, and absorption near the edge was often only half the measured."}, "notes": ["If p, d or f levels of Te form a band edge, spin–orbit coupling mixes them, which can brighten a weak or forbidden transition, though not one that parity forbids, and can shrink the spread between polarisations.", "The onsets share the error of HSE06's gap. In our tests on 150 semiconductors to which it gave 1 to 4 eV, HSE06 missed the measured gap by 0.3 eV on average, and was up to about 1 eV too narrow in ionic ones.", "Coordinates of k are in the reciprocal axes of the conventional cell.", "The remaining notes are on the crystal's structure and ground state.", "Without spin–orbit coupling, a narrow gap in r²SCAN+rVV10 of a compound of Sb, Te, Hg or Tl can be too wide as well as too narrow."], "caution": "Some of these results are doubtful; see the notes after them.", "values": {"refractive_index_at_long_wavelengths": 2.23, "electronic_permittivity": 4.97, "refractive_index_at_589_nm": 2.51, "refractive_index_at_589_nm_by_polarisation": {"at 19° from a": 2.11, "at 37° from b": 2.64, "at 32° from c": 2.75}, "birefringence_at_long_wavelengths": 0.327, "birefringence_at_589_nm": 0.632, "abbe_number": null, "onset_of_direct_absorption_at_1_per_μm_eV": 1.74, "onset_above_band_gap_eV": 0.08, "onset_of_direct_absorption_at_10_per_μm_eV": 2.44, "direct_absorption_at_589_nm_per_μm": 2.1, "efficiency_of_an_ideal_solar_cell_0.5_μm_thick_by_direct_absorption_percent": 23.7}, "structure": {"cell": {"a": 7.713, "b": 8.193, "c": 9.503, "alpha": 73.83, "beta": 70.59, "gamma": 68.42}, "sites": [["Cs", "2i", 0.0808, 0.1799, 0.1589], ["Cs", "2i", 0.3639, 0.5473, 0.3166], ["Ti", "2i", 0.3772, 0.0477, 0.6699], ["Te", "2i", 0.1485, 0.3527, 0.7282], ["Te", "2i", 0.3931, 0.8214, 0.9145], ["Se", "2i", 0.3048, 0.9328, 0.4894]], "relaxed_in": "r²SCAN+rVV10", "starting_structure": "a guess, made by putting other elements into another crystal's structure, and relaxing or resizing it with learned potentials"}, "ground_state": {"method": "r²SCAN+rVV10", "program": "dft", "energy_above_hull_meV_per_atom": 32, "magnetic_order": "none"}, "notes_on_the_results": {"notes": ["Every transition is moved up by 0.63 eV, which makes the least direct gap 1.67 eV, as in HSE06. That is also its band gap, to within 0.02 eV.", "The transition across r²SCAN+rVV10's least direct gap, at a point near k = (0.06, 0.29, 0.31), is forbidden or nearly so: its Kane energy 2|p|²/m is under 0.01 eV. The first transition at that point whose mean Kane energy is 1 eV or more lies 2.99 eV higher.", "Some polarisation reaches 1 per μm at 1.71 eV, and at 2.47 eV all of them do, a spread of 0.76 eV. The first polarisation lies at 13° from c and the last at 7° from b, 88° apart. In between, the strongest absorption falls back to 1.6 per μm, at 2.31 eV.", "Up to 9 eV, the mean ε₂, smoothed by 0.1 eV, has peaks of 6.3 at 3.2 eV, 5.1 at 4.7 eV, 4.6 at 6.1 eV and 4.4 at 6.8 eV.", "Light of 589 nm lies above the direct gap, so the index there is the real part of a complex one, which we haven't tested and which can change fast with the wavelength. The mean index rises by 0.3119 from 656 to 486 nm, for an Abbe number of 4.8, which doesn't count, since the crystal absorbs at or near those wavelengths.", "Sunlight (AM1.5G) offers 23.9 mA/cm² above the band gap of 1.66 eV, of which a film 500 nm thick on a mirror, with no reflection at its front, absorbs 19.1. With only the radiative loss of a perfect absorber with that gap, a film's efficiency would be 23.7%.", "Spin–orbit coupling, which is left out, narrows the least direct gap by 0.06 eV, and may move the onsets by as much."]}, "run_times": {"this_property": ["HSE06 single point with band energies (12 atoms, 3×3×3 k-mesh, bands at 11 k-points): 29 s on 32 vCPUs (Intel Xeon).", "r²SCAN+rVV10 single point with independent-particle optics (12 atoms, 48 k-points, 174 bands, k·p interpolation between the k-points): 22 s on 16 vCPUs (AMD EPYC).", "r²SCAN+rVV10 single point with independent-particle optics (12 atoms, 48 k-points, 1 k-point for the optics, 33 empty bands): 34 s on 16 vCPUs (Intel Xeon).", "Together these used 30 vCPU-minutes."]}}